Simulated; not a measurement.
{"formula": "Lu(CH3ON)2(HCO2)3", "space_group": "C2", "property": "elastic stiffness", "method": {"name": "r²SCAN, from the stresses under strains of about 1% with the atoms relaxed, at 0 K", "program": "dft", "known_error": "In our tests of r²SCAN on semiconductors and insulators without moments, the bulk modulus was typically 6% from the measured one (167 crystals), and the shear modulus 4%, mostly too high (57)."}, "notes": ["The constants are the independent ones, in Voigt's notation, with x along a and y in the plane of a and b.", "The first three moduli are a polycrystal's, as Hill's means of Reuss's and Voigt's bounds, and they give the sound speeds and the Debye temperature. The hydrostatic bulk modulus is a single crystal's, in the limit of zero pressure. The minimum conductivity is Cahill's estimate of what vibrations alone would carry in the same solid fully disordered, at high temperature, and isn't the crystal's.", "Cahill's estimate counts every atom, as if the stiff vibrations within a molecule carried heat like the rest, so it may be far too high.", "An elastically stable crystal can still have unstable vibrations.", "The remaining notes are on the crystal's structure and ground state.", "Another structure of this formula may hold other molecules, as an isomer does, and then isn't a form of the same compound.", "The gap in r²SCAN is typically 20 to 30% too narrow, by our tests."], "caution": "The crystal's structure or ground state is in some doubt; see the notes after the results.", "structure": {"cell": {"a": 11.142, "b": 7.02, "c": 6.472, "beta": 108.87}, "sites": [["N", "4c", 0.151, 0, 0.9665], ["H", "2a", 0, 0.3938, 0], ["H", "4c", 0.0089, 0.0236, 0.6787], ["H", "4c", 0.1245, 0.8623, 0.9706], ["H", "4c", 0.1867, 0.8456, 0.3822], ["H", "4c", 0.2208, 0.0586, 0.094], ["Lu", "2b", 0, 0.4818, 0.5], ["C", "2a", 0, 0.5492, 0], ["C", "4c", 0.0873, 0.1008, 0.7954], ["C", "4c", 0.2378, 0.7782, 0.5399], ["O", "4c", 0.0037, 0.6335, 0.83], ["O", "4c", 0.111, 0.2695, 0.7627], ["O", "4c", 0.1478, 0.3156, 0.3708], ["O", "4c", 0.1743, 0.6672, 0.6187]], "relaxed_in": "r²SCAN", "starting_structure": "a measured one from the Crystallography Open Database"}, "values": {"bulk_modulus_GPa": 41.1, "shear_modulus_GPa": 16.7, "young_modulus_GPa": 44.1, "poisson_ratio": 0.32, "elastically_stable": true, "elastic_constants_GPa": {"C11": 81.6, "C12": 33.3, "C13": 31.3, "C22": 47.3, "C23": 27.1, "C33": 70.4, "C44": 14.7, "C55": 12.6, "C66": 24.0, "C15": 0.8, "C25": -0.3, "C35": -1.4, "C46": 0.9}, "density_g_per_cm3": 2.77, "hydrostatic_bulk_modulus_GPa": 39.6, "bulk_modulus_bounds_GPa": [39.6, 42.5], "shear_modulus_bounds_GPa": [15.9, 17.4], "universal_anisotropy_index": 0.54, "bulk_over_shear_modulus": 2.46, "young_moduli_along_x_y_z_GPa": [55.3, 30.2, 52.1], "linear_compressibilities_along_x_y_z_per_TPa": [3.6, 14.6, 7.0], "longitudinal_sound_speed_km_per_s": 4.78, "transverse_sound_speed_km_per_s": 2.45, "mean_sound_speed_km_per_s": 2.75, "debye_temperature_K": 385, "minimum_lattice_thermal_conductivity_W_per_m_K": 1.2}, "ground_state": {"method": "r²SCAN", "program": "dft", "energy_above_hull_meV_per_atom": 119, "magnetic_order": "none"}, "notes_on_the_results": {"notes": ["The remaining notes are on the crystal's structure and ground state.", "Another structure of this formula, a measured one (COD 4512642) in space group C222_1, lies 7 meV per atom below the crystal."]}, "run_times": {"this_property": ["r²SCAN relaxation in a fixed cell for the elastic constants, 9 runs (25 atoms, 72 k-points): from 18 s (5 steps) to 40 s (8 steps) on 16 vCPUs (AMD EPYC), summing to 4.5 min."]}}